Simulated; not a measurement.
{"step": "W((CH3)3CN)2(N(CH3)2)2* → W((CH3)3CN)2(N(CH3)2)* + N(CH3)2*", "face": "tetragonal WSi₂(112)", "about": "Part of a network of reactions for the thermal atomic layer deposition of WSi2 on itself. The slab was cut from the crystal at rev-vdW-DF2's lattice (a = 3.226, c = 7.858 Å), and is 8.4 Å thick, with its lowest 57% of atoms held and Si outermost. In rev-vdW-DF2 it had the lowest surface energy of 19 endings of 9 low-index faces that aren't polar, each in its smallest cell, at chemical potentials midway between those of the film's equilibria with its two neighbouring solids. In rev-vdW-DF2's tests of this slab with Cl, CO and an adatom, a finer k-mesh than the energies' moved an energy of adsorption by up to 0.005 eV (0.3%), a wider cell (where the site was the same) by 0.04 eV (2.4%), and more held layers by 0.09 eV (5.5%), where the percentages are of those energies' mean size. Its outer atoms shift off their symmetric places, in patterns that lie within 0.02 eV a cell of one another. The film is taken to be this form of the crystal, though it may grow in another, or be amorphous.", "method": "Plane-wave PAW DFT in our DFT code. rev-vdW-DF2 made the structures and vibrations, from starts that learned potentials proposed, and r²SCAN+rVV10, optB88-vdW and RPBE are single points on those structures. optB88-vdW is close kin to rev-vdW-DF2, so their agreement shows little, and RPBE has no dispersion, so it binds large fragments too weakly. A star marks what is adsorbed. Each fragment is alone in its cell on a clean face, where a film that grows is crowded and rough. Energies are electronic, with no zero-point energy unless they say so. The slab is W32Si80, with its lowest 64 atoms held, in a cell of 1.66 nm² by 27.5 Å, with a dipole correction. Its k-mesh is 2×2 shifted for structures and 3×3 shifted for energies, which are extrapolated from a Gaussian smearing of 0.2 eV. Each energy had a search for lower electronic states. rev-vdW-DF2's also tested for a magnet, and the other methods have spin only where it found one. Wavenumbers are with the slab held still, so by the reduced mass the stretch of a bond to one of its atoms is too low, by up to about half where that atom is much the lighter. Reactants and products are each at their lowest found, and apart, from runs that aren't among those timed here. For a metal complex that any cycle doses, a whole silane, H2, O2, O3 and N2O, that is only among the forms in which it lands from the gas. Free molecules and solids were relaxed in rev-vdW-DF2 too, in cells and meshes of their own, and each method has one cutoff for them and the slab. Atoms count as bonded within 1.22 times the sum of their covalent radii plus 0.1 Å, and hollows of different stacking aren't told apart.", "search": "The learned potential PET-MAD began 18 scans and 40 guesses with the bonds half made, and refined the lowest, which it also tried at 24 other places. Another learned potential climbed from 32 copies of the lowest tops. A second search began from a low pose of W((CH3)3CN)2(N(CH3)2)2* that DFT had relaxed. DFT tried 5 of the lowest paths, and a lower one may exist. Moves between sites and conformers are taken to be faster than the step. One calculator jumped between all these structures, which is the likely cause of any warning on its trajectory's energy.", "known_errors": ["Against 15 barriers of small molecules on Ru, Rh, Ir and NiAl, derived from measurements (three are those of functionals that match molecular beams, one of them RPBE), the mean absolute error was 0.41 eV (46% of the mean size) in rev-vdW-DF2, 0.50 (55%) in r²SCAN+rVV10, 0.35 (39%) in optB88-vdW and 0.16 (18%) in RPBE. On average rev-vdW-DF2 put the 7 from the gas 0.56 eV (77%) too low, the 5 splittings on the surface 0.29 eV (31%) too low and the 3 recombinations 0.28 eV (22%) too high. In rev-vdW-DF2, 29 differences between them of over 0.2 eV (0.87 on average) were 58% off, and 86% had the right sign. So rev-vdW-DF2 missed our pass mark (0.2 eV and 25%, with differences under 50% off and 85% right in sign). RPBE met it. Trends between faces are barely tested. No measured case had a halogen, a precursor or a large ligand, or was on Mo or a silicide.", "In all 26 whole reactions that were checked against tabulated enthalpies (of metal halides, carbonyls and RuO₄), all four methods put the way from the gaseous precursor to the film too far uphill, by a mean 1.6 to 1.9 eV a molecule (47% to 57% of the mean size). Their spread doesn't show this error, and how it's shared among the steps is unknown.", "A random 162 steps were searched again on PET-MAD alone, about three times as hard and from another seed. In rev-vdW-DF2 its top was over 0.1 eV lower (about 14% of a typical barrier) in 24, and that much higher in 11. Only 10 of the lower ones were converged saddles that lead to the products, and those were at most 0.5 eV lower.", "As a test of the program alone, VASP made r²SCAN+rVV10 single points on the same structures for 1099 steps of smaller fragments without spin. Its barriers differed from our DFT code's by a mean 0.004 eV (0.6% of their mean size), and by at most 0.03."], "outcome": "The top is a saddle that was converged on DFT's forces, with a negative curvature along its mode. DFT relaxations from its two sides gave the structures before and after it. Those could stop at 0.05 eV/Å, so either may be a shelf and no true minimum.", "top_above_the_reactants_eV": {"rev-vdW-DF2": 0.34, "r²SCAN+rVV10": 0.41, "optB88-vdW": 0.29, "RPBE": 0.21, "range": "0.20 eV, 64% of their mean size (0.12 eV without RPBE)"}, "top_above_the_free_molecule_eV": {"rev-vdW-DF2": -2.78, "r²SCAN+rVV10": -3.2, "optB88-vdW": -2.97, "RPBE": 0.18, "range": "3.38 eV, 148% of their mean size (0.42 eV without RPBE)", "signs": "differ, but only by RPBE's"}, "reaction_energy_eV": {"rev-vdW-DF2": -1.16, "r²SCAN+rVV10": -1.18, "optB88-vdW": -1.04, "RPBE": -1.46, "range": "0.42 eV, 35% of their mean size (0.14 eV without RPBE)", "signs": "agree"}, "rates": {"about": "By transition-state theory, at kT/h over the highest in free energy of the top and the two sides, with no tunnelling, diffusion or count of equivalent paths. Where two fragments meet, a constant is per site, and is to be multiplied by both coverages. The adsorbate's atoms vibrate harmonically on a rigid slab, with imaginary modes and those under 50 cm⁻¹ raised to that, which understates the entropy of what is loosely bound.", "°C": [200, 300, 400], "forward": {"rev-vdW-DF2_zero_point_change_to_the_top_eV": -0.04, "rev-vdW-DF2_prefactor_over_the_top_at_300_°C_per_s": "1.3e+13", "log10_rate_constant_per_s": {"rev-vdW-DF2": [9.9, 10.5, 10.9], "r²SCAN+rVV10": [9.1, 9.8, 10.4], "optB88-vdW": [10.4, 10.9, 11.3], "RPBE": [11.2, 11.6, 11.8], "range": [2.1, 1.8, 1.4], "range_without_RPBE": [1.3, 1.1, 0.9]}}, "backward": {"rev-vdW-DF2_zero_point_change_to_the_top_eV": -0.01, "rev-vdW-DF2_prefactor_over_the_top_at_300_°C_per_s": "7.5e+11", "log10_rate_constant_per_s": {"rev-vdW-DF2": [-4.0, -1.2, 0.7], "r²SCAN+rVV10": [-5.0, -2.1, 0.0], "optB88-vdW": [-2.2, 0.2, 2.0], "RPBE": [-5.9, -2.8, -0.6], "range": [3.7, 3.0, 2.6], "range_without_RPBE": [2.8, 2.3, 2.0]}}, "from_the_gas": {"about": "Of an ideal gas that is trapped at every collision, and then either leaves or takes this step, on 15 sites a nm².", "collisions_per_site_and_s_at_10_Pa": [4000.0, 3600.0, 3300.0], "log10_chance_per_collision": {"rev-vdW-DF2": [0.0, 0.0, 0.0], "r²SCAN+rVV10": [0.0, 0.0, 0.0], "optB88-vdW": [0.0, 0.0, 0.0], "RPBE": [-12.9, -12.4, -12.0], "range": [12.9, 12.4, 12.0], "range_without_RPBE": [0.0, 0.0, 0.0]}}}, "in_rev-vdW-DF2": {"apart": {"W((CH3)3CN)2(N(CH3)2)2*": "W to 2 Si and 1 W; N to 1 Si (×2)", "W((CH3)3CN)2(N(CH3)2)*": "W to 5 Si and 2 W; N to 1 Si (×2)", "N(CH3)2*": "N to 1 Si"}, "along_the_path": {"before": {"eV_against_the_top_on_the_structures_mesh": -0.34, "parting_W1–N43_Å": 2.47, "bonded": "W to 2 Si and 1 W; N to 1 Si (×2)"}, "top": {"eV_against_the_top_on_the_structures_mesh": 0.0, "parting_W1–N43_Å": 3.56, "bonded": "W to 1 Si and 1 W; N to 1 Si (×2)"}, "after": {"eV_against_the_top_on_the_structures_mesh": -0.12, "parting_W1–N43_Å": 4.11, "bonded": "W to 1 Si and 1 W; N to 1 Si (×2)"}}, "at_the_top": {"bonds_to_the_slab_Å": {"W1–Si(s)": [2.7], "W1–W(s)": [2.82], "N15–Si(s)": [1.78], "N43–Si(s)": [1.75]}, "own_bonds_Å": {"C2–C6": 1.54, "C6–C7": 1.54, "C6–C11": 1.53, "W1–N15": 1.94, "C6–N15": 1.5, "C16–C20": 1.54, "C20–C21": 1.54, "C20–C25": 1.54, "W1–N29": 1.76, "C20–N29": 1.45, "W1–N34": 1.95, "C30–N34": 1.46, "N34–C35": 1.46, "C39–N43": 1.45, "N43–C44": 1.46}, "bader_charge_e": -1.05, "bader_charges_e": {"W1": 1.85, "C2": 0.01, "C6": 0.35, "C7": 0.01, "C11": 0.03, "N15": -1.5, "C16": 0.02, "C20": 0.39, "C21": 0.02, "C25": 0.03, "N29": -1.08, "C30": 0.35, "N34": -1.09, "C35": 0.31, "C39": 0.34, "N43": -1.42, "C44": 0.34}, "work_function_eV": {"clean": 4.64, "with_it": 3.5}, "d_band_centre_of_the_bonded_atoms_when_clean_eV": -0.3, "largest_move_of_a_slab_atom_Å": 0.93, "wavenumbers_cm-1": "39 49 59 64 75 79 94 101 104 109 121 124 136 146 155 171 181 196 207 215 222 239 246 250 255 263 265 271 276 278 286 295 304 315 320 322 346 352 370 376 390 470 481 513 527 534 558 561 664 786 791 893 898 900 901 928 931 939 953 972 1005 1008 1010 1017 1031 1042 1057 1073 1103 1108 1137 1145 1149 1157 1182 1191 1200 1211 1216 1233 1235 1335 1337 1339 1342 1368 1370 1384 1386 1400 1405 1406 1409 1412 1415 1417 1423 1425 1425 1428 1429 1432 1437 1439 1440 1442 1446 1451 1458 1461 1462 2833 2875 2875 2891 2902 2929 2933 2938 2939 2940 2941 2951 2958 2959 2982 2997 2998 3001 3003 3007 3010 3014 3019 3022 3024 3026 3037 3041 3053 3059", "structure_Å": "W1 0.00 0.00 1.75; C2 -3.83 -1.55 2.69; H3 -4.20 -2.08 1.80; H4 -4.02 -0.48 2.58; H5 -4.41 -1.92 3.55; C6 -2.34 -1.82 2.94; C7 -2.06 -3.33 2.97; H8 -2.68 -3.80 3.75; H9 -2.31 -3.80 2.01; H10 -1.00 -3.53 3.20; C11 -1.95 -1.21 4.29; H12 -2.18 -0.13 4.30; H13 -2.53 -1.69 5.09; H14 -0.89 -1.34 4.50; N15 -1.51 -1.21 1.85; C16 -0.08 3.83 3.17; H17 0.00 3.98 2.08; H18 0.93 3.80 3.58; H19 -0.60 4.70 3.60; C20 -0.85 2.54 3.50; C21 -2.34 2.71 3.18; H22 -2.77 3.53 3.78; H23 -2.49 2.95 2.11; H24 -2.90 1.79 3.39; C25 -0.66 2.24 5.00; H26 -1.21 1.35 5.31; H27 -1.03 3.10 5.58; H28 0.40 2.10 5.23; N29 -0.34 1.43 2.72; C30 1.77 -0.57 4.16; H31 1.76 0.52 4.26; H32 1.13 -1.01 4.95; H33 2.79 -0.95 4.32; N34 1.29 -0.96 2.84; C35 1.59 -2.36 2.54; H36 1.25 -3.01 3.36; H37 1.10 -2.67 1.61; H38 2.68 -2.51 2.41; C39 3.28 2.89 2.54; H40 2.60 3.60 2.07; H41 4.31 3.31 2.45; H42 3.05 2.81 3.62; N43 3.18 1.58 1.92; C44 4.15 0.65 2.48; H45 3.93 -0.38 2.16; H46 4.13 0.69 3.58; H47 5.18 0.89 2.15; W(s) 0.18 0.09 -1.07; Si(s) -1.59 -1.41 0.09; Si(s) 2.68 1.48 0.24"}}, "notes": ["Whatever has over nine atoms other than H is in a wider cell than the rest. Each energy is taken against its own cell's clean slab."], "doubts": ["Some of these results are doubtful; see the notes after them."], "notes_on_the_results": {"doubts": ["On a rigid slab the saddle has no imaginary mode, so its lowest one is left out of the rates.", "The top moves an atom of the slab by 0.93 Å, so it doesn't simply lie on the face as that was cut."]}, "run_times": ["a search for a fragment's poses with the learned potential PET-MAD (159 atoms): 2,434 s on 16 vCPUs (AMD EPYC).", "a search for a step's saddles with the learned potential PET-MAD, 2 runs (159 atoms): 3,346 to 10,065 s each on 16 vCPUs (Intel Xeon).", "rev-vdW-DF2 search for a saddle and its ends in our DFT code, with the learned potential PET-MAD choosing the steps, 3 runs (159 atoms): 1,012 to 1,307 s each on 16 vCPUs (AMD EPYC, Intel Xeon).", "rev-vdW-DF2 relaxation of a slab in our DFT code (112 atoms): 51 s on 16 vCPUs (AMD EPYC).", "rev-vdW-DF2 single point on a slab in our DFT code, with a search for lower electronic states, 3 runs (112 to 159 atoms): 35 to 1,368 s each on 16 vCPUs (AMD EPYC, Intel Xeon).", "r²SCAN+rVV10 single point on a slab in our DFT code, with a search for lower electronic states, 2 runs (112 to 159 atoms): 165 to 237 s each on 16 vCPUs (AMD EPYC).", "optB88-vdW single point on a slab in our DFT code, with a search for lower electronic states, 2 runs (112 to 159 atoms): 94 to 110 s each on 16 vCPUs (AMD EPYC).", "RPBE single point on a slab in our DFT code, with a search for lower electronic states, 2 runs (112 to 159 atoms): 62 to 100 s each on 16 vCPUs (AMD EPYC).", "searches for saddles and their ends with a learned potential, and not DFT (159 atoms): 46 s on one shared H100.", "rev-vdW-DF2 force constants of an adsorbate by finite differences in our DFT code, 8 runs (159 atoms): 794 to 2,609 s each on 16 vCPUs (AMD EPYC, Intel Xeon)."]}